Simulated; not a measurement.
{"material": "amorphous Ge₁₈Se₇₀Te₁₂", "family": "infrared chalcogenide glasses", "design": {"base": "Se", "second": "Te", "second_percent": 12, "third": "Ge", "third_percent": 18, "fourth": null, "fourth_percent": 0}, "nominal_atomic_percent": {"Ge": 18.0, "Se": 70.0, "Te": 12.0}, "method": "One cell of this glass, which learned potentials quenched from the melt and DFT then relaxed. One cell's values scatter about the glass's. The melts were cooled under a load, which was chosen to bring six trial glasses near their measured densities. So fast a quench leaves more disorder than a real glass has, and the composition may really crystallise or unmix. VASP then calculated the cells in r²SCAN+rVV10 at one k-point, without spin. A cell counts as relaxed if no force is over 0.15 eV/Å. A learned potential proposes how the ions follow a strain or a field, and directions in which it slides are pinned. That can leave one cell's modulus a fifth too high. The moduli are Voigt's averages, an upper bound. Neighbours are counted within 0.4 Å of the sum of their covalent radii but not across four-membered rings, and their means are over the atoms. The mean bond length averages each kind of bond's median. The formation energy is from the elements' crystals and molecules, whose runs had their own cutoff and k-meshes, with no correction. The electrons' responses are plain r²SCAN's. The spectrum is of independent electrons on a finer mesh, with the empty bands raised by HSE06's shift. Tauc's line is fitted where α is 100,000 to 400,000 per cm. The index is at 1550 nm, from that spectrum alone. The index leaves out the defects' absorption, below the Tauc gap or under 0.25 eV in r²SCAN. A nearly gapless cell's index can be a fifth from the others'.", "check_against_measurements": {"summary": "Against measurements on chalcogenide films and glasses, this method's mean error, and its root-mean-square error in a change, were: density 3% low and 4% (32 cases, and 1 with no value); Young's modulus 14% low and 20% (32 cases); index 7% high and 11% (18 cases); dielectric constant κ 4% high and 24% (8 cases, and 2 with no value); Tauc gap 22% low and 29% (27 cases). Over amorphous materials of all sorts, they were 1% high and 2% for 50 bond lengths, and 1% high and 13% for 53 coordination numbers. Between like materials the Tauc gap did no better than predicting no change. There were too few cases to judge dielectric constant κ. No formation energy or thermal conductivity was compared.", "properties": {"density": {"bar": "met", "least_change_taken_as_resolved": "10%"}, "Young's modulus": {"bar": "missed, with an error in a change of 20%, against a bar of 13% and 44% for predicting no change", "least_change_taken_as_resolved": "22%"}, "refractive index": {"bar": "missed, with an error in a change of 11%, against a bar of 3.5% and 22% for predicting no change", "least_change_taken_as_resolved": "13%"}, "mean bond length": {"bar": "missed, with an error in a change of 2.7% among films, against a bar of 2% and 22% for predicting no change", "least_change_taken_as_resolved": "4%"}, "mean coordination number": {"bar": "missed, with an error in a change of 13% (15% among films), against a bar of 10% and 69% for predicting no change", "least_change_taken_as_resolved": "17%"}}, "failed": {"Tauc gap, between like materials": "an error in a change of 29%, against a bar of 9% and 24% for predicting no change"}}, "atoms_in_the_cell": {"Ge": 18, "Se": 70, "Te": 12}, "density_g_per_cm3": 4.365, "youngs_modulus_gpa": 16.088, "mean_coordination": 2.4, "mean_bond_length_angstrom": 2.419, "formation_energy_ev_per_atom": -0.068, "static_dielectric_constant": 10.872, "refractive_index": 2.753, "tauc_gap_ev": 1.251, "bulk_modulus_gpa": 12.543, "shear_modulus_gpa": 6.254, "electronic_dielectric_constant": 7.408, "hse06_gap_between_levels_at_gamma_ev": 1.163, "failures": [], "structure_from_the_learned_potential": {"cubic_cell_side_angstrom": 14.687, "positions_angstrom": {"Ge": [[9.548, 10.427, 1.509], [10.126, 1.773, 12.042], [9.587, 5.13, 4.267], [14.216, 10.58, 13.176], [7.091, 10.209, 10.386], [12.293, 4.171, 12.8], [5.255, 4.444, 0.099], [4.878, 8.64, 8.291], [6.185, 10.214, 1.052], [13.832, 7.25, 12.966], [7.151, 4.63, 2.491], [4.258, 0.974, 3.398], [1.427, 13.383, 12.286], [3.155, 8.523, 1.736], [2.445, 5.799, 7.711], [2.864, 1.591, 10.896], [8.267, 8.485, 7.257], [8.228, 13.751, 11.002]], "Se": [[8.34, 14.345, 5.131], [13.543, 12.54, 14.312], [8.058, 6.264, 8.193], [0.471, 7.737, 11.049], [0.401, 10.994, 5.057], [12.489, 2.199, 2.505], [1.813, 7.751, 3.548], [4.464, 3.242, 11.565], [10.129, 4.955, 6.624], [4.725, 4.377, 5.327], [6.734, 12.165, 2.277], [10.898, 1.002, 9.907], [14.458, 14.59, 11.079], [4.901, 10.617, 9.581], [11.672, 9.418, 1.779], [4.619, 4.781, 7.62], [1.091, 5.329, 5.796], [1.385, 4.641, 9.465], [9.461, 0.936, 6.749], [6.546, 14.599, 9.515], [12.044, 13.945, 6.072], [3.051, 1.518, 8.537], [7.189, 12.559, 6.103], [0.953, 13.578, 14.603], [6.15, 6.886, 9.677], [8.559, 3.079, 3.646], [7.516, 11.757, 12.103], [11.949, 7.44, 8.876], [6.917, 8.119, 11.542], [11.58, 7.977, 12.469], [8.107, 9.251, 0.016], [6.333, 0.943, 2.261], [2.785, 7.031, 14.532], [8.455, 10.715, 3.546], [10.936, 5.521, 9.738], [1.373, 11.085, 11.733], [12.703, 4.116, 10.441], [8.448, 0.395, 12.946], [0.907, 14.143, 6.457], [4.759, 4.598, 2.412], [5.015, 13.358, 6.529], [10.09, 12.544, 0.536], [9.913, 8.602, 5.625], [14.092, 5.113, 13.984], [13.533, 14.595, 7.7], [13.677, 10.492, 6.896], [11.888, 1.984, 13.619], [9.073, 3.912, 11.67], [2.716, 1.097, 1.533], [1.497, 3.146, 1.775], [11.711, 5.561, 3.249], [2.343, 13.954, 8.227], [12.388, 10.09, 11.727], [3.487, 2.339, 5.196], [2.6, 8.192, 7.915], [4.023, 2.655, 13.862], [4.961, 6.577, 13.815], [10.414, 13.396, 10.142], [7.896, 6.615, 3.573], [6.102, 8.838, 6.288], [7.897, 2.682, 7.088], [5.368, 8.525, 2.516], [3.596, 14.161, 11.764], [13.055, 14.592, 2.08], [0.062, 9.325, 3.454], [2.574, 10.757, 1.146], [14.589, 8.739, 14.63], [8.864, 10.184, 8.844], [7.597, 4.219, 0.194], [10.251, 5.286, 13.267]], "Te": [[11.106, 13.206, 2.811], [3.634, 13.305, 4.392], [0.571, 2.093, 12.06], [14.621, 2.786, 3.724], [2.322, 6.008, 11.375], [11.396, 11.379, 6.266], [11.103, 7.015, 1.226], [4.34, 10.866, 13.997], [7.071, 2.396, 9.525], [13.642, 4.383, 6.82], [5.317, 13.938, 0.601], [12.074, 6.761, 6.38]]}}, "structure_relaxed_by_dft": {"cubic_cell_side_angstrom": 14.71, "positions_angstrom": {"Ge": [[9.522, 10.458, 1.556], [10.037, 1.821, 12.05], [9.726, 5.139, 4.221], [14.253, 10.607, 13.31], [7.264, 10.209, 10.349], [12.252, 4.203, 12.782], [5.273, 4.391, 0.142], [4.991, 8.635, 8.258], [6.179, 10.266, 1.092], [13.882, 7.263, 12.898], [7.259, 4.643, 2.474], [4.335, 1.0, 3.407], [1.353, 13.457, 12.443], [3.177, 8.522, 1.733], [2.509, 5.745, 7.786], [2.828, 1.623, 10.988], [8.386, 8.512, 7.211], [8.199, 13.765, 11.009]], "Se": [[8.206, 14.352, 5.151], [13.543, 12.5, 14.57], [8.147, 6.308, 8.2], [0.622, 7.798, 11.088], [0.468, 10.834, 5.195], [12.598, 2.352, 2.224], [1.68, 7.636, 3.377], [4.462, 3.25, 11.621], [10.271, 4.957, 6.587], [4.757, 4.433, 5.391], [6.672, 12.223, 2.305], [10.898, 1.1, 9.932], [14.406, 14.625, 11.197], [5.04, 10.583, 9.585], [11.66, 9.432, 1.601], [4.677, 4.738, 7.715], [1.181, 5.293, 5.85], [1.389, 4.656, 9.548], [9.426, 0.84, 6.76], [6.459, 14.539, 9.547], [12.221, 13.853, 5.868], [3.013, 1.477, 8.638], [7.068, 12.545, 6.103], [0.888, 13.653, 0.055], [6.264, 6.869, 9.663], [8.65, 3.089, 3.646], [7.695, 11.706, 12.119], [12.022, 7.453, 8.904], [7.136, 8.108, 11.5], [11.667, 8.054, 12.345], [8.086, 9.292, 0.01], [6.386, 0.946, 2.234], [2.837, 7.017, 14.562], [8.398, 10.608, 3.577], [10.965, 5.528, 9.71], [1.372, 11.159, 11.874], [12.713, 4.093, 10.422], [8.331, 0.447, 12.928], [0.707, 14.045, 6.772], [4.871, 4.626, 2.466], [4.907, 13.363, 6.52], [9.981, 12.539, 0.434], [10.029, 8.525, 5.566], [14.073, 5.13, 13.961], [13.247, 14.288, 7.905], [13.539, 10.319, 6.829], [11.774, 2.039, 13.65], [8.996, 3.966, 11.617], [2.748, 1.336, 1.589], [1.649, 3.409, 1.991], [11.806, 5.611, 3.097], [2.328, 13.916, 8.368], [12.558, 10.15, 11.676], [3.713, 2.271, 5.319], [2.709, 8.155, 7.924], [3.981, 2.62, 13.952], [5.019, 6.53, 13.861], [10.4, 13.515, 10.153], [8.027, 6.634, 3.536], [6.205, 8.819, 6.251], [7.892, 2.597, 7.132], [5.377, 8.552, 2.56], [3.533, 14.237, 11.924], [12.873, 14.674, 2.239], [0.11, 9.395, 3.382], [2.556, 10.753, 1.168], [14.608, 8.675, 14.656], [9.001, 10.248, 8.747], [7.632, 4.158, 0.17], [10.217, 5.363, 13.17]], "Te": [[10.498, 13.845, 2.566], [3.559, 13.394, 4.351], [0.505, 2.144, 12.108], [14.554, 2.957, 3.694], [2.427, 6.005, 11.431], [11.401, 11.363, 5.915], [11.046, 7.029, 1.127], [4.33, 10.833, 14.038], [6.987, 2.304, 9.541], [13.773, 4.348, 6.902], [5.286, 13.929, 0.637], [12.187, 6.753, 6.414]]}}, "run_times": ["melt and quench on a learned NEP in LAMMPS, and an anneal on PET-MAD-S 1.6, 6 runs (100 atoms): 1,095 to 1,138 s each on 4 vCPUs (AMD EPYC).", "r²SCAN+rVV10 relaxation in VASP, 6 runs (100 atoms): 362 to 1,221 s each on 16 vCPUs (AMD EPYC, Intel Xeon).", "r²SCAN response to a field in VASP, 4 runs (100 atoms): 972 to 2,777 s each on 16 vCPUs (AMD EPYC, Intel Xeon).", "r²SCAN+rVV10 force constants in VASP, 4 runs (100 atoms): 678 to 1,059 s each on 16 vCPUs (AMD EPYC, Intel Xeon).", "r²SCAN+rVV10 elastic constants in VASP, 6 runs (100 atoms): 662 to 1,187 s each on 16 vCPUs (AMD EPYC, Intel Xeon).", "HSE06 levels in VASP, 4 runs (100 atoms): 147 to 259 s each on 16 vCPUs (AMD EPYC, Intel Xeon).", "r²SCAN optical spectrum in VASP, 4 runs (100 atoms): 404 to 726 s each on 16 vCPUs (AMD EPYC, Intel Xeon)."]}